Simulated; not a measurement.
{"formula": "NaLi2TlF6", "space_group": "R3", "property": "refractive index and optical absorption", "method": {"name": "r²SCAN by independent particles, moved to HSE06's gap, without excitons, local fields, phonons or spin–orbit coupling", "program": "dft", "known_error": "In our tests on 54 crystals with direct gaps over 1.2 eV, it missed the refractive index measured below the gap by 3% on average, while Abbe numbers were about a quarter too high, and absorption near the edge was often only half the measured."}, "notes": ["If p, d or f levels of Tl form a band edge, spin–orbit coupling mixes them, which can brighten a weak or forbidden transition, though not one that parity forbids, and can shrink the spread between polarisations.", "The onsets rest on HSE06's gap, which is too narrow in such halides, and leave out excitons, which lower a real edge and so take back part of that error. In our tests on five, that gap lay from 1.5 eV under the measured edge of absorption to 0.3 above it.", "The remaining notes are on the crystal's structure and ground state.", "The gap of a halide in r²SCAN is typically 25 to 35% too narrow, by our tests."], "values": {"refractive_index_at_long_wavelengths": 1.51, "electronic_permittivity": 2.29, "refractive_index_at_589_nm": 1.53, "refractive_index_at_589_nm_by_polarisation": {"across c": 1.54, "along c": 1.51}, "birefringence_at_long_wavelengths": 0.022, "birefringence_at_589_nm": 0.024, "abbe_number": 45, "onset_of_direct_absorption_at_1_per_μm_eV": 5.43, "onset_above_band_gap_eV": 0.33, "onset_of_direct_absorption_at_10_per_μm_eV": 5.82, "direct_absorption_at_589_nm_per_μm": 0, "efficiency_of_an_ideal_solar_cell_0.5_μm_thick_by_direct_absorption_percent": 0.0}, "structure": {"cell": {"a": 5.356, "c": 14.129}, "sites": [["Na", "3a", 0, 0, 0], ["Li", "3a", 0, 0, 0.2195], ["Li", "3a", 0, 0, 0.7149], ["Tl", "3a", 0, 0, 0.5049], ["F", "9b", 0.0436, 0.3407, 0.7824], ["F", "9b", 0.0661, 0.7196, 0.2803]], "relaxed_in": "r²SCAN", "starting_structure": "a calculated one from the Alexandria database"}, "ground_state": {"method": "r²SCAN", "program": "dft", "energy_above_hull_meV_per_atom": 29, "magnetic_order": "none"}, "notes_on_the_results": {"notes": ["Every transition is moved up by 1.33 eV, which makes the least direct gap 5.15 eV, as in HSE06. The band gap in HSE06 is 5.10 eV, and without phonons nothing is absorbed between the two.", "The transition across r²SCAN's least direct gap, at Γ, is weak: its Kane energy 2|p|²/m is 0.16 eV, as a mean over polarisations (0.25 across c and 0.00 along c). That is summed over the 2 transitions within about 0.03 eV of the lowest. The first transition at that point whose mean Kane energy is 1 eV or more lies 0.33 eV higher.", "Some polarisation reaches 1 per μm at 5.33 eV, and at 5.46 eV all of them do, a spread of 0.13 eV. By axis, it is first reached at 5.33 eV across c and 5.46 eV along c.", "Up to 12 eV, the mean ε₂, smoothed by 0.1 eV, has peaks of 1.4 at 6.6 eV, 1.7 at 7.5 eV, 2.0 at 8.5 eV and 1.8 at 11.6 eV."]}, "run_times": {"this_property": ["HSE06 single point with band energies (10 atoms, 50 k-points, bands at 3 k-points): 11 s on 16 vCPUs (Intel Xeon).", "r²SCAN single point with independent-particle optics (10 atoms, 162 k-points, 81-point k-mesh for the optics, 63 bands, k·p interpolation between the k-points): 35 s on 4 vCPUs (Intel Xeon).", "r²SCAN single point with independent-particle optics (10 atoms, 162 k-points, 1 k-point for the optics, 17 empty bands): 20 s on 4 vCPUs (Intel Xeon).", "Together these used 6.6 vCPU-minutes."]}}